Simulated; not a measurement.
{"formula": "BaSr3F8", "space_group": "Pm-3m", "property": "point defect", "of": {"defect": "Li on Sr's site"}, "method": {"name": "HSE06 supercell at one k-point, with the atoms held where r²SCAN left them after a search in PBEsol, and corrected for its size", "program": "VASP 6.6.1, with our DFT code for the band gap and the permittivities, and pydefect 0.10.1 for the correction"}, "notes": ["Charges from +1 to −1 were calculated, in a supercell of 48 atoms whose images lie 10.2 Å apart. There, at one mean-value k-point, away from Γ, VASP relaxed eleven defect structures with PBEsol, and then, with r²SCAN, the best at each charge that the defect held. A relaxation stops, often at its first step in the second functional, once it is predicted to gain under 4 meV more in the first or 8 meV in the second, and that gain is counted. One that runs out of steps may have up to 50 meV left. The size correction (after Kumagai and Oba) uses a static permittivity of 7.0.", "The remaining notes are on the crystal's structure and ground state.", "The gap of a halide in r²SCAN is typically 25 to 35% too narrow, by our tests."], "caution": "Some of these results are doubtful; see the notes after them.", "values": {"stable_charges": null, "transition_levels": null}, "structure": {"cell": {"a": 5.894}, "sites": [["Ba", "1a", 0, 0, 0], ["Sr", "3c", 0, 0.5, 0.5], ["F", "8g", 0.2574, 0.2574, 0.2574]], "relaxed_in": "r²SCAN", "starting_structure": "a calculated one from the Alexandria database"}, "ground_state": {"method": "r²SCAN", "program": "our DFT code", "energy_above_hull_meV_per_atom": 14, "magnetic_order": "none"}, "notes_on_the_results": {"notes": ["VASP then ran HSE06 on three of the defect's structures and on the perfect cell, with the atoms held. Those are the states that were stable in r²SCAN or might become so, and the hybrid hasn't tested any other charge. The valence-band top is the perfect cell's highest level, moved by r²SCAN's step from its k-point to the true top, and the gap of 8.6 eV is HSE06's by our DFT code.", "Its levels in HSE06 aren't settled, since not every run finished soundly.", "Counting from the valence-band top, the study from r²SCAN's energies, in the same gap, has (+1/0) at 1.17 eV; (0/−1) at 1.38 eV.", "These further numbers aren't settled. By HSE06's own states, at +1 and −1, (+1/−1) lies 1.14 eV above the valence-band top."], "on_the_method": {"known_error": "Only two deep acceptors' levels were checked, which were 0.06 and 0.13 eV deeper than measured."}}, "run_times": {"this_property": ["Our DFT code, r²SCAN single point (12 atoms, 54 k-points): 6 s on 4 vCPUs (AMD EPYC).", "Our DFT code, HSE06 single point (12 atoms, 32 k-points): 12 s on 16 vCPUs (AMD EPYC).", "Our DFT code, r²SCAN single point with band energies (12 atoms, 5×5×5 k-mesh, bands at 4 k-points): 7 s on 4 vCPUs (AMD EPYC).", "Our DFT code, r²SCAN DFPT Γ-point phonons, permittivity and Born charges with their ground state (12 atoms, 54 k-points, further k-points of its own for the field's response): 15 s on 16 vCPUs (AMD EPYC).", "pydefect, finite-size charge corrections, 18 runs: 2 to 3 s each on 4 vCPUs (AMD EPYC), summing to 43 s.", "Its runs, timed or not, include those on the perfect crystal, and the semilocal search for the defect's structures."]}}